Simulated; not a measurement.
{"formula": "YMg4Cu", "space_group": "Cmmm", "property": "orbital make-up of the electronic states", "method": {"name": "r²SCAN, with Löwdin's projections of the states", "program": "our DFT code", "known_error": "In our tests on 61 crystals, our DFT code and VASP agreed within 0.05 eV on a centre and 1 point on a share nine times in ten, but another choice of orbitals often changes a share by 10 to 60% of itself, and typically moves a centre by 0.1 eV, or by 0.3 for an early metal's d and 0.7 for a metal's p."}, "notes": ["Our DFT code projects the states on free atoms' orbitals, made orthogonal by Löwdin's method, and our own script averages over energy, so counts and shares are approximate.", "A shell's centre is the mean energy of the middle 80% of its filled states, over all its element's atoms, and its marks are the means around their 10% and 90% points. Its count includes its share of the bonds, so a formally empty shell has one too.", "Energies are from the Fermi level, and states are counted down to −12 eV, or −17 for Y 4d. A shell may have gaps between its marks, so its centre is a mean and needn't be a level. Weight in a distant band can pull a mark far out, and the centre too.", "Densities of states are of both spins, and are converged to about 5%, except beside narrow peaks and in dips. Those at the Fermi level are averaged over about 0.1 eV, so beside a steep edge they take in its tail.", "The d shell of Y is wide enough to take in part of the neighbours' states, so its weight in the filled states and at the Fermi level can be too high."], "caution": "Some of these results are doubtful; see the notes after them.", "values": {"filled_shells": {"Y 4d": {"electrons_per_atom": 2.5, "centre_eV": -1.62, "lower_mark_eV": -3.8, "upper_mark_eV": -0.2}, "Cu 3d": {"electrons_per_atom": 9.8, "centre_eV": -3.26, "lower_mark_eV": -3.6, "upper_mark_eV": -2.9}}, "states_at_the_fermi_level_per_eV_per_atom": 0.49, "mean_states_per_eV_per_atom_in_ranges_from_the_fermi_level": {"−1.5 to 0 eV": 0.49, "−0.3 to 0 eV": 0.51, "0 to 0.3 eV": 0.5, "0 to 1.5 eV": 0.47}, "shares_at_the_fermi_level_percent": {"Y 4d": 38, "Cu 3d": 3, "the rest": 59}, "states_at_the_fermi_level_per_eV_per_atom_of_its_element": {"Y 4d": 1.12, "Cu 3d": 0.073}}, "structure": {"cell": {"a": 13.502, "b": 20.225, "c": 3.873}, "sites": [["Y", "4g", 0.3013, 0, 0], ["Y", "4i", 0, 0.3675, 0], ["Mg", "2a", 0, 0, 0], ["Mg", "2c", 0.5, 0, 0.5], ["Mg", "4i", 0, 0.1654, 0], ["Mg", "8p", 0.2453, 0.1687, 0], ["Mg", "8q", 0.119, 0.2558, 0.5], ["Mg", "8q", 0.1314, 0.0802, 0.5], ["Cu", "8q", 0.1591, 0.3947, 0.5]], "relaxed_in": "r²SCAN", "starting_structure": "a calculated one from the Materials Project"}, "ground_state": {"method": "r²SCAN", "program": "our DFT code", "energy_above_hull_meV_per_atom": 0, "magnetic_order": "none"}, "notes_on_the_results": {"notes": ["Within 1.5 eV of the Fermi level the density of states, per eV and atom and averaged over about 0.1 eV, is highest (0.56) at +0.90 eV. Within 1.5 eV of the Fermi level it is lowest (0.36) at +0.50 eV.", "The rest of the states lies in shells that aren't named, such as most elements' outer s, or in no orbital, as between the atoms. At the Fermi level it is so large that the named shells are a poor description. Most metals' empty p shells aren't projected on, so their neighbours' counts and shares take in part of that weight.", "The remaining notes are on the crystal's structure and ground state.", "Learned potentials relaxed some other structures of this formula and put them higher, and DFT didn't calculate them, so one may still be lower."]}, "run_times": {"this_property": ["Our DFT code, r²SCAN single point with density of states (24 atoms, 144 k-points, 612-point k-mesh for the density of states): 65 s on 16 vCPUs (AMD EPYC)."]}}